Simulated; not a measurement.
{"formula": "La4Si4I3", "space_group": "C2/m", "property": "plasma frequency and Fermi velocity", "method": {"name": "r²SCAN+rVV10", "program": "The DFT code and BoltzTraP2 26.3.1", "known_error": "In our tests on 28 metals, its plasma frequencies missed the measured ones by 13% in the median and were mostly too high, most of all in the magnets Fe and FeSn, at 1.7 and 2.6 times the measured."}, "notes": ["BoltzTraP2 interpolated the bands from 678 irreducible k-points. The sums over the Fermi surface are at 300 K, without spin–orbit coupling. The plasma frequency is Drude's, unscreened. All electrons are taken to have one mean free path λ, which isn't calculated. Correlations that make electrons heavier are left out."], "structure": {"cell": {"a": 24.465, "b": 4.26, "c": 12.574, "beta": 97.72}, "sites": [["La", "4i", 0.0042, 0, 0.1662], ["La", "4i", 0.1386, 0, 0.7088], ["La", "4i", 0.1442, 0, 0.023], ["La", "4i", 0.4255, 0, 0.5544], ["Si", "4i", 0.0233, 0, 0.591], ["Si", "4i", 0.4043, 0, 0.141], ["Si", "4i", 0.4493, 0, 0.9849], ["Si", "4i", 0.4572, 0, 0.318], ["I", "4i", 0.1333, 0, 0.2899], ["I", "4i", 0.2571, 0, 0.8692], ["I", "4i", 0.2987, 0, 0.4264]], "relaxed_in": "r²SCAN+rVV10", "starting_structure": "a calculated one from the Materials Project"}, "values": {"plasma_frequency_eV": 1.58, "rms_fermi_velocity_1e5_m_per_s": 3.31, "resistivity_times_mean_free_path_1e-16_ohm_m2": 79.3, "lowest_plasma_frequency_eV": 0.33, "highest_plasma_frequency_eV": 2.48, "resistivity_times_mean_free_path_along_best_axis_1e-16_ohm_m2": 37.2, "resistivity_times_mean_free_path_along_worst_axis_1e-16_ohm_m2": 882}, "ground_state": {"method": "r²SCAN+rVV10", "program": "dft", "energy_above_hull_meV_per_atom": 0, "magnetic_order": "none"}, "notes_on_the_results": {"notes": ["The plasma frequency is 2.48 eV along b, 1.13 along c and 0.33 normal to the bc plane, with a root mean square of 1.58. On their own k-mesh, these sums have 0.26 states per eV and atom at the Fermi level.", "The resistivity times λ is 37.2 × 10⁻¹⁶ Ω m² along b, 102 along c and 882 normal to the bc plane, with a harmonic mean of 79.3."]}, "run_times": {"this_property": ["r²SCAN+rVV10 single point with band energies, 7 runs (22 atoms, 80 k-points): from 44 s (bands at 43 k-points) to 3.1 min (bands at 678 k-points) on 16 vCPUs (AMD EPYC), summing to 11 min.", "BoltzTraP2, band interpolation and Boltzmann transport, 4 runs (22 atoms): from 2 s (7 bands, 43 irreducible k-points) to 4 s (8 bands, 678 irreducible k-points) on 4 vCPUs (AMD EPYC), summing to 12 s.", "Together these used 2.9 vCPU-hours."]}}